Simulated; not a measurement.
{"formula": "CaV2O6", "space_group": "C2/m", "property": "Bader charges", "method": {"name": "r²SCAN, with Bader's analysis of the density", "program": "our DFT code", "known_error": "In our tests on over 100 crystals, our DFT code's and VASP's mean charges of an element differed by 0.01 e in the median, and by about 0.3 e at most, in perchlorates, where our DFT code's match a calculation with all the electrons."}, "notes": ["Sites are numbered by element in the order of the structure's list, and are given only where an element's atoms differ by 0.05 e or more.", "A Bader charge is not an oxidation state: in a salt it's usually smaller, and in an alloy it also counts how the atoms share the space.", "Our own script averages the atoms' charges, and gives any maximum of the density on a bond between two like atoms of a non-metal or metalloid to those atoms.", "The remaining notes are on the crystal's structure and ground state.", "A crystal with this formula and space group has been made, but this one began from another, predicted structure, and needn't have the same arrangement of atoms.", "In our tests on thirteen oxides of pentavalent V, the gap in r²SCAN was from 13% narrower than the measured one to 30% wider, and more often wider."], "values": {"mean_charges_e": {"Ca": 1.66, "V": 2.33, "O": -1.05}, "charges_of_unlike_sites_e": {"O1": -0.98, "O2": -1.12, "O3": -1.05}, "mean_basin_volumes_Å3": {"Ca": 11.8, "V": 6.6, "O": 14.3}}, "structure": {"cell": {"a": 9.358, "b": 3.579, "c": 7.126, "beta": 111.8}, "sites": [["Ca", "2a", 0, 0, 0], ["V", "4i", 0.1883, 0, 0.6384], ["O", "4i", 0.0308, 0, 0.6928], ["O", "4i", 0.3026, 0, 0.4349], ["O", "4i", 0.3318, 0, 0.8645]], "relaxed_in": "r²SCAN", "starting_structure": "a calculated one from the Alexandria database"}, "ground_state": {"method": "r²SCAN", "program": "our DFT code", "energy_above_hull_meV_per_atom": 7, "magnetic_order": "none"}, "notes_on_the_results": {"notes": ["The remaining notes are on the crystal's structure and ground state.", "The crystal lies 7 meV per atom above another structure of this formula, one from the Materials Project in space group C2/m too but 14% larger in volume."]}, "run_times": {"this_property": ["Our DFT code, r²SCAN single point with Bader charges (9 atoms, 450 k-points): 18 s on 4 vCPUs (AMD EPYC)."]}}